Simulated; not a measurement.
{"defect": "one of the stack's own Si–Si bonds", "passivant": "H and F", "place": "1.6 Å into the Si₀.₇₅Ge₀.₂₅ from interface 1, strained Si₀.₇₅Ge₀.₂₅(001) under SiO₂", "stack": "SiO₂ on strained Si₀.₇₅Ge₀.₂₅(001)", "series": ["the passivants of one bond (at Si89–Si104, one of the stack's own Si–Si bonds) in a stack of SiO₂ on strained Si₀.₇₅Ge₀.₂₅(001), by the passivant"], "model": "The clean cell has 208 atoms and is 10.9 × 10.9 Å in the plane. It repeats 18 Å of Si₀.₇₅Ge₀.₂₅ and 12 Å of amorphous SiO₂, with no vacuum. In the plane the Si₀.₇₅Ge₀.₂₅ has r²SCAN's lattice constant of Si (a = 5.444 Å). The alloy is ordered, but its atoms that bond to the film's anions are all Si, and so are those that bear H. Its band edges are those of a 16-atom cell of another order, which in r²SCAN lay within 0.06 eV (about 10% of the gap) of the mean of six random 64-atom ones. The film is one small, fully bonded network of about 2.2 g/cm³, which stands in for the glass. The channel's atoms with one, two and three bonds to O number 2, 5 and 2 at interface 1, and 2, 5 and 0 at interface 2. The cell has the bonds of a model of SiO₂ on Si(001). That is one of 48 networks that were annealed by switching bonds under a model of springs, with six H atoms on chosen sorts of site. The learned potential PET-MAD relaxed the lowest, and r²SCAN chose among eight for a low energy, a clean gap, a small field in the channel and a usual density. The cell was aged until 47 anneals and pushes with PET-MAD proposed nothing that r²SCAN put 0.01 eV lower. r²SCAN then relaxed its atoms and its period. A real interface has many local structures, and this is only one. The disorder of so small a cell leaves a built-in field of about 0.5 V/nm in the film, in HSE06, which shifts its levels with depth. The alloy's order has two planes of pure Si and two of half Ge in turn, which a trend with depth will follow. The three planes beside interface 2 have no Ge.", "method": "Plane-wave PAW DFT in our DFT code, with waves that fade out about a cutoff of 510 eV and end at 561, the one k-point (¼, ¼, ¼) and 0.01 eV of Gaussian smearing. The meta-GGA r²SCAN and the screened hybrid HSE06 each relaxed all the atoms, at a fixed lattice. The learned potential PET-MAD, which knows no charge, relaxed 44 starts of the bare defect and 54 with the passivant, and proposed their forms. Rough neutral single points, and then the relaxed states' orbitals, suggested which charges could be stable with the Fermi level between about -1.6 and 2.5 eV on HSE06's scale below. No charge past ±4 was tried, nor past ±2 in a cell that differs from the clean one only by an O atom or an added H. r²SCAN relaxed the likeliest forms, and any that were built by rule, with the charge +2, +1 or 0 when bare and +2, +1 or 0 with the passivant. In each charge that the bare defect or the passivated one held, it also relaxed any new form among the lowest two that another learned potential found from those forms and 32 or more distortions. For the bare and the passivated defect that search had two rounds, whose starts and forms are counted together, repeats included. The second had more and other distortions, and handed up to twice as many forms to r²SCAN. HSE06 relaxed the lowest of them, and further starts. Each charge's lowest state was then solved again with a free spin and a search for lower electronic states. A charge counts only if it stays at the defect, and its periodic images are removed by this study's own solution of Komsa and Pasquarello's model for layered dielectrics. The single points are only of the charges that HSE06 holds. So small a cell can't show a shallow level. A layer's band edges are calculated apart, in the same functional on a k-mesh, and lined up by the potential at its inner atoms. They are the bulk material's, and lack a thin layer's confinement, though a monolayer's are those of the lone sheet. A crystal's have r²SCAN's shift from spin–orbit coupling, which nothing else has, and a glass's lie in the tails of its bands. No energy has vibrations or temperature.", "known_errors": "Against 10 measured activation energies of H₂'s reaction with dangling bonds and of the H's loss, with zero-point terms, HSE06 was 0.35 eV off on average (16% of their size). That missed our marks, but beat predicting no change between like cases. The others' mean misses were: HISS 0.36 eV (17%), r²SCAN 0.39 eV (18%). At the Si and Ge of a channel, its barriers counted from H₂ in the gas were on average 0.33 eV too low (21%), and its energies to free an H atom 0.48 eV too high (18%). Some of the measured barriers count from H₂ dissolved in the oxide, which could move that first error by 0.1 eV (6%) either way. Those are all in Si, SiGe, SiC or SiO₂, and no other material's, passivant's or step's energy was checked. r²SCAN's anharmonic X–H stretches were on average 2.6% from 12 measured ones, some of them on free surfaces. That failed our check, as it did no better between like cases than predicting no change. Against 10 measured levels of dangling bonds at Si and SiC under SiO₂, HSE06 was 0.58 eV off on average (28% of the gap). That failed our check, as it did no better between like cases than predicting no change. On Si its +1/0 levels were on average 0.31 eV too low (28%), and its 0/−1 levels 0.13 eV too high (12%). On SiC those of a C adatom over a second-layer C, which may not be the measured centre, were 2.01 eV too high (62%). Against 46 measured levels of main-group defects in bulk crystals, placed in the middle of such stacks' channels, HSE06 gave a value for 43, and was 0.13 eV off on average (7% of the gap). That missed our marks, but beat predicting no change between like cases. Against 24 measured levels of transition metals placed likewise, HSE06 was 0.18 eV off on average (13% of the gap). That passed our check. Against 9 measured levels in insulators, which are less surely assigned, HSE06 gave a value for 7, and was 0.54 eV off on average (8% of the insulator's calculated gap), mostly too low. That missed our marks, but beat predicting no change between like cases. Against 36 measured valence offsets at insulators, HSE06 was 0.73 eV off on average (36% of their size), mostly too low. That missed our marks, but beat predicting no change between like cases. HSE06's isotropic hyperfine couplings were a median of 22% from 9 measured ones. That missed our marks, but beat predicting no change between like cases. A 4×4 k-mesh moved r²SCAN's formation energies of seven defects by up to 0.03 eV (about 1%) in a stack on Si that is 12 Å wide, and a Si vacancy's by 0.18 eV (about 5%) in one of 11 Å. The search for forms had one round unless the method says two, and it can miss a lower one, above all in a glass. After one round, a harder search put some charge over 0.1 eV lower in r²SCAN in 18 of 70 random defects, by 0.55 eV on average (19% of those formation energies) and up to 1.3. After two, a third round did so in 8 of 50 others, by 0.47 eV on average (23% of those formation energies) and up to 1.0. A state with fewer than two unpaired electrons had our DFT code's light search for lower electronic states, and its standard one lowered none of 180 such states. In 139 defects, VASP's r²SCAN levels on the same structures differed by 0.02 eV on average (0.8% of the first layer's HSE06 gap). In 73 cases drawn at random, a wider search from another seed found a passivated form over 0.1 eV lower in r²SCAN for 21, by up to 3.44 eV (74% of its binding energy). In 69 cases, VASP's r²SCAN binding energy on the same structures differed by 0.03 eV on average (0.5%).", "notes": ["In HSE06's charge +2 the passivant has left the defect's own atoms, and bonds to O107 and Si125.", "In HSE06's charge +2 the named bond is still whole, and another has broken.", "At a level outside the gap of Si₀.₇₅Ge₀.₂₅, one of the two charges would in time give its carrier to those bands. It stays at the defect here, since this thin cell's gap is wider or its own atoms hold it.", "With the passivant: In charge 0 it lies 0.6 Å into the Si₀.₇₅Ge₀.₂₅ from interface 1, strained Si₀.₇₅Ge₀.₂₅(001) under SiO₂."], "conventions": "Edges, levels and orbitals count from each functional's own valence edge of Si₀.₇₅Ge₀.₂₅, where that layer comes nearest to the bare defect. A built-in field makes that edge vary with depth, which moves any energy that changes the charge. A binding energy is what it takes to remove the passivant, and a reaction energy is negative where passivation gives energy off. An energy at an edge or at mid-gap has the Fermi level there in Si₀.₇₅Ge₀.₂₅, and each defect in its lowest held charge. Atoms keep their numbers in the clean stack, added ones follow those, and z runs across the layers. Each near atom is at its periodic image nearest the defect, so a bond may cross the cell's edge. An IAO charge is an atom's charge in our DFT code's intrinsic atomic orbitals.", "band_edges_eV": {"HSE06": {"Si₀.₇₅Ge₀.₂₅": {"valence": 0.0, "conduction": 0.91}, "amorphous SiO₂": {"valence": -3.74, "conduction": 3.73}}, "HISS": {"Si₀.₇₅Ge₀.₂₅": {"valence": 0.0, "conduction": 1.17}, "amorphous SiO₂": {"valence": -4.26, "conduction": 4.28}}, "TASK": {"Si₀.₇₅Ge₀.₂₅": {"valence": 0.0, "conduction": 0.84}, "amorphous SiO₂": {"valence": -3.56, "conduction": 4.93}}, "r²SCAN": {"Si₀.₇₅Ge₀.₂₅": {"valence": 0.0, "conduction": 0.57}, "amorphous SiO₂": {"valence": -3.14, "conduction": 3.22}}, "G₀W₀ from HSE06, in the bulk crystal, on HSE06's scale, with no like correction to the defect's levels": {"known_error": "G₀W₀'s edges aren't shown to be better than the hybrids'. It has no vertex terms or vibrations, its gap of Si is 1.41 eV, or 26% over the 1.12 measured at room temperature, and a start from r²SCAN made seven crystals' gaps 6 to 15% narrower.", "Si₀.₇₅Ge₀.₂₅": {"valence": -0.55, "conduction": 0.63}}}, "binding_energy_eV": {"against a free H atom and a free F atom": {"with both in charge +2": {"HSE06": 6.8, "HISS": 6.96}, "with both in charge +1": {"HSE06": 7.32, "HISS": 7.57, "r²SCAN": 7.62}, "with both in charge 0": {"HSE06": 6.72, "HISS": 6.94, "r²SCAN": 7.09}, "at the valence edge": {"HSE06": 6.72, "HISS": 6.94, "r²SCAN": 7.09}, "at mid-gap": {"HSE06": 6.72, "HISS": 6.94, "r²SCAN": 7.09}, "at the conduction edge": {"HSE06": 6.72, "HISS": 6.94, "r²SCAN": 7.09}}}, "reaction_energy_at_mid-gap_eV": {"exchanging atoms with H₂ molecules and F₂ molecules": {"HSE06": -3.68, "HISS": -4.03, "r²SCAN": -3.9}, "from HF": {"HSE06": -0.78, "HISS": -0.99, "r²SCAN": -1.08}}, "effect on the gap of Si₀.₇₅Ge₀.₂₅": {"bare, it is neutral across the gap; with the passivant, it is neutral across the gap": ["HSE06", "HISS", "TASK", "r²SCAN"]}, "lowest_held_charges_as_the_Fermi_level_rises_through_that_gap": {"bare": {"HSE06": ["0"], "HISS": ["0"], "TASK": ["0"], "r²SCAN": ["0"]}, "passivated": {"HSE06": ["0"], "HISS": ["0"], "TASK": ["0"], "r²SCAN": ["0"]}}, "charge_transition_levels_eV": {"bare": {"+2/+1, which are never the lowest together in HSE06": {"HSE06": -0.3, "HISS": -0.19, "TASK": -0.76, "r²SCAN": -0.55}, "+2/0": {"HSE06": -0.71, "HISS": -0.61, "TASK": -1.23, "r²SCAN": -0.93}, "+1/0, which are never the lowest together in HSE06": {"HSE06": -1.12, "HISS": -1.02, "TASK": -1.71, "r²SCAN": -1.32}}, "passivated": {"+1/0": {"HSE06": -0.53, "HISS": -0.39, "TASK": -0.91, "r²SCAN": -0.79}}}, "agreement_of_the_functionals": {"spread_of_the_binding_energy_at_mid-gap": "0.37 eV, or 6% of HSE06's binding energy", "all_give_the_reaction_with_the_elements_one_sign": true}, "bare_at_mid-gap_in_HSE06": [{"charge": "0", "net_spin_moment_mu_B": 0, "atoms": [{"atom": "Si89", "bonds_angstrom": {"O107": 1.637, "Si83": 2.313, "Si104": 2.333, "Si86": 2.338}, "bond_angles_degrees": [101.9, 103.6, 106.2, 111.6, 112.7, 119.8], "iao_charge": 0.47, "iao_charge_in_the_clean_stack": 0.47}, {"atom": "Si104", "bonds_angstrom": {"O196": 1.64, "O144": 1.649, "Si96": 2.308, "Si89": 2.333}, "bond_angles_degrees": [104.4, 107.1, 107.2, 108.5, 109.8, 119.6], "iao_charge": 1.03, "iao_charge_in_the_clean_stack": 1.03}], "distances_across_the_defect_angstrom": {"Si89–Si104": 2.33}, "largest_move_of_a_host_atom_angstrom": {"within 5 Å": 0.0, "beyond": 0.01}, "included_correction_for_periodic_images_eV": 0.0}], "passivated_in_HSE06": [{"charge": "+2", "net_spin_moment_mu_B": 0, "atoms": [{"atom": "H209", "bonds_angstrom": {"O107": 0.988}, "iao_charge": 0.39}, {"atom": "F210", "bonds_angstrom": {"Si125": 1.605}, "iao_charge": -0.53}, {"atom": "Si89", "bonds_angstrom": {"O107": 1.75, "Si83": 2.321, "Si86": 2.334, "Si104": 2.334}, "bond_angles_degrees": [99.4, 103.9, 106.8, 109.4, 111.2, 123.7], "iao_charge": 0.34, "iao_charge_in_the_clean_stack": 0.47}, {"atom": "Si104", "bonds_angstrom": {"O196": 1.627, "O144": 1.642, "Si96": 2.313, "Si89": 2.334}, "bond_angles_degrees": [96.0, 108.0, 109.3, 109.6, 112.9, 120.5], "iao_charge": 1.08, "iao_charge_in_the_clean_stack": 1.03}, {"atom": "Ge103", "bonds_angstrom": {"Si96": 2.315, "Ge95": 2.386, "Si105": 2.455}, "bond_angles_degrees": [104.6, 121.6, 128.7], "iao_charge": 0.18, "iao_charge_in_the_clean_stack": -0.24}, {"atom": "Si125", "bonds_angstrom": {"O201": 1.59, "F210": 1.605, "O191": 1.616, "O152": 1.62}, "bond_angles_degrees": [100.7, 104.1, 108.6, 111.2, 113.5, 117.2], "iao_charge": 1.9, "iao_charge_in_the_clean_stack": 1.51}], "distances_across_the_defect_angstrom": {"Si89–Si104": 2.33}, "new_bonds_angstrom": {"O107–H209": 0.99, "Si125–F210": 1.6}, "broken_bonds_angstrom": {"Ge103–Si125": 3.74}, "largest_move_of_a_host_atom_angstrom": {"within 5 Å": 0.81, "beyond": 0.33}, "localised_orbitals": [{"eV": 0.0, "spin": "both", "filling": 0.0, "share_on_the_near_atoms": 0.61, "largest_shares": {"Ge103": 0.4}}], "included_correction_for_periodic_images_eV": 0.19}, {"charge": "+1", "net_spin_moment_mu_B": 1, "atoms": [{"atom": "H209", "bonds_angstrom": {"Si89": 1.489}, "iao_charge": -0.13}, {"atom": "F210", "bonds_angstrom": {"Si125": 1.593}, "iao_charge": -0.54}, {"atom": "Si89", "bonds_angstrom": {"H209": 1.489, "O107": 1.757, "Si83": 2.279, "Si86": 2.291}, "bond_angles_degrees": [96.6, 96.9, 98.5, 106.5, 119.1, 129.5], "iao_charge": 0.54, "iao_charge_in_the_clean_stack": 0.47}, {"atom": "Si104", "bonds_angstrom": {"O196": 1.611, "O144": 1.619, "O107": 1.799, "Si96": 2.381}, "bond_angles_degrees": [97.8, 106.7, 110.0, 112.2, 114.7, 114.9], "iao_charge": 1.4, "iao_charge_in_the_clean_stack": 1.03}, {"atom": "Ge103", "bonds_angstrom": {"Si96": 2.368, "Si105": 2.42, "Ge95": 2.442}, "bond_angles_degrees": [110.2, 114.6, 116.9], "iao_charge": -0.16, "iao_charge_in_the_clean_stack": -0.24}, {"atom": "Si125", "bonds_angstrom": {"F210": 1.593, "O201": 1.601, "O191": 1.623, "O152": 1.629}, "bond_angles_degrees": [101.0, 103.9, 110.8, 111.4, 112.0, 116.6], "iao_charge": 1.89, "iao_charge_in_the_clean_stack": 1.51}], "distances_across_the_defect_angstrom": {"Si89–Si104": 2.93}, "new_bonds_angstrom": {"Si89–H209": 1.49, "Si104–O107": 1.8, "Si125–F210": 1.59}, "broken_bonds_angstrom": {"Si89–Si104": 2.93, "Ge103–Si125": 3.45}, "largest_move_of_a_host_atom_angstrom": {"within 5 Å": 1.68, "beyond": 0.52}, "hirshfeld_spins": {"Ge103": 0.53}, "hyperfine_couplings_MHz": [{"atom": "F210", "isotope": "F-19", "isotropic": 119.5, "principal_values": [93.7, 94.7, 170.1]}, {"atom": "Ge103", "isotope": "Ge-73", "isotropic": -90.4, "principal_values": [-149.2, -61.3, -60.8]}, {"atom": "Si87", "isotope": "Si-29", "isotropic": -44.2, "principal_values": [-52.3, -41.1, -39.2]}, {"atom": "Si84", "isotope": "Si-29", "isotropic": -28.4, "principal_values": [-37.6, -24.3, -23.4]}], "included_correction_for_periodic_images_eV": 0.07}, {"charge": "0", "net_spin_moment_mu_B": 0, "atoms": [{"atom": "H209", "bonds_angstrom": {"Si89": 1.492}, "iao_charge": -0.15}, {"atom": "F210", "bonds_angstrom": {"Si104": 1.588}, "iao_charge": -0.53}, {"atom": "Si89", "bonds_angstrom": {"H209": 1.492, "O107": 1.62, "Si83": 2.297, "Si86": 2.313}, "bond_angles_degrees": [103.8, 105.5, 110.5, 110.5, 111.9, 114.4], "iao_charge": 0.7, "iao_charge_in_the_clean_stack": 0.47}, {"atom": "Si104", "bonds_angstrom": {"F210": 1.588, "O144": 1.624, "O196": 1.633, "Ge103": 2.31}, "bond_angles_degrees": [102.1, 103.7, 104.9, 105.8, 117.5, 120.3], "iao_charge": 1.5, "iao_charge_in_the_clean_stack": 1.03}, {"atom": "Ge95", "bonds_angstrom": {"Si84": 2.368, "Si85": 2.372, "Si98": 2.395, "Si96": 2.438}, "bond_angles_degrees": [95.8, 102.2, 102.6, 106.6, 115.0, 134.9], "iao_charge": -0.22, "iao_charge_in_the_clean_stack": -0.18}, {"atom": "Ge103", "bonds_angstrom": {"Si104": 2.31, "Si105": 2.36, "Si96": 2.378, "Si125": 2.409}, "bond_angles_degrees": [98.1, 100.1, 102.0, 111.1, 119.1, 120.7], "iao_charge": -0.4, "iao_charge_in_the_clean_stack": -0.24}, {"atom": "Si96", "bonds_angstrom": {"Ge103": 2.378, "Si87": 2.4, "Si88": 2.411, "Ge95": 2.438}, "bond_angles_degrees": [95.3, 106.8, 108.5, 108.9, 109.5, 126.4], "iao_charge": 0.06, "iao_charge_in_the_clean_stack": -0.08}], "distances_across_the_defect_angstrom": {"Si89–Si104": 3.75}, "new_bonds_angstrom": {"Si89–H209": 1.49, "Ge95–Si96": 2.44, "Ge103–Si104": 2.31, "Si104–F210": 1.59}, "broken_bonds_angstrom": {"Si89–Si104": 3.75, "Ge95–Ge103": 3.56, "Si96–Si104": 3.64}, "largest_move_of_a_host_atom_angstrom": {"within 5 Å": 1.47, "beyond": 0.43}, "included_correction_for_periodic_images_eV": 0.0, "near_atoms_angstrom": {"Si104": [-0.74, -0.34, 0.99], "O144": [-1.0, 1.09, 0.26], "O196": [0.78, -0.95, 0.94], "H209": [0.33, -0.33, -1.57], "Si89": [1.34, 0.71, -1.95], "O107": [2.0, 1.42, -0.66], "F210": [-0.93, -0.04, 2.54], "Si101": [-2.1, 2.22, -0.24], "Ge103": [-2.15, -2.12, 0.59], "Si131": [1.37, -2.17, 1.86], "Si96": [-1.88, -2.45, -1.75], "Si97": [2.15, 2.85, 0.07], "Si86": [0.17, 2.26, -3.22], "Si87": [-2.62, -0.49, -2.93], "O204": [1.67, -1.57, 3.33], "O173": [-0.04, 2.3, 3.51], "Si83": [2.92, -0.47, -3.12], "O174": [-3.7, 0.21, 2.2], "Si88": [0.12, -3.22, -2.87], "Si125": [-1.27, -3.72, 2.16], "Si105": [-4.15, -1.15, 1.39], "Si134": [1.59, -0.32, 4.36], "O179": [0.07, -0.01, 4.81], "Si122": [-0.79, 1.36, 4.61], "O169": [-2.35, 1.08, 4.34], "Si135": [-3.79, 0.67, 3.76], "Ge95": [-3.6, -4.17, -1.94], "Si85": [-2.47, 4.98, -3.1], "Si84": [-5.27, -3.06, -3.19], "Si98": [-5.11, -5.23, -0.41]}}], "hydrogen's_vibrations_in_r²SCAN": {"charge": "0", "stretches_with_only_that_bond's_atoms_moving_per_cm": [{"bond": "Si89–H209", "length_angstrom": 1.492, "with_H": {"harmonic": 2140, "anharmonic_fundamental": 2060}, "with_D": {"harmonic": 1540, "anharmonic_fundamental": 1498}}]}, "higher_forms_with_the_passivant": {"charge +1": {"HSE06": [{"eV_higher": 0.23, "net_spin_moment_mu_B": 1, "new_bonds_angstrom": {"Si89–H209": 1.62, "Si104–H209": 1.6, "Si125–F210": 1.59}, "broken_bonds_angstrom": {"Si89–Si104": 3.01, "Ge103–Si125": 3.52}}], "r²SCAN": [{"eV_higher": 0.13, "net_spin_moment_mu_B": 1, "new_bonds_angstrom": {"Si89–H209": 1.62, "Si104–H209": 1.6, "Si125–F210": 1.6}, "broken_bonds_angstrom": {"Si89–Si104": 3.02, "Ge103–Si125": 3.49}}, {"eV_higher": 1.18, "net_spin_moment_mu_B": 1, "new_bonds_angstrom": {"Si89–Si96": 2.42, "Ge103–Si104": 2.6, "Si104–F210": 1.64, "O107–H209": 0.99}, "broken_bonds_angstrom": {"Si89–Si104": 3.58, "Si96–Ge103": 3.37}}]}, "charge 0": {"r²SCAN": [{"eV_higher": 0.31, "net_spin_moment_mu_B": 0, "new_bonds_angstrom": {"Si89–H209": 1.49, "Si104–F210": 1.62}, "broken_bonds_angstrom": {"Si89–Si104": 3.41}}, {"eV_higher": 0.57, "net_spin_moment_mu_B": 0, "new_bonds_angstrom": {"Si89–H209": 1.5, "Si104–F210": 1.62}, "broken_bonds_angstrom": {"Si89–Si104": 3.9}}, {"eV_higher": 0.93, "net_spin_moment_mu_B": 0, "new_bonds_angstrom": {"Si89–F210": 1.61, "Si104–H209": 1.48}, "broken_bonds_angstrom": {"Si89–Si104": 3.76}}, {"eV_higher": 0.96, "net_spin_moment_mu_B": 0, "new_bonds_angstrom": {"Si89–H209": 1.6, "Si104–H209": 1.63, "Si125–F210": 1.6}, "broken_bonds_angstrom": {"Si89–Si104": 3.03, "Ge103–Si125": 3.17}}, {"eV_higher": 1.0, "net_spin_moment_mu_B": 0, "new_bonds_angstrom": {"Si89–H209": 1.48, "Si104–O107": 1.83, "Si125–F210": 1.61}, "broken_bonds_angstrom": {"Si89–Si104": 2.94, "Ge103–Si125": 3.07}}, {"eV_higher": 1.07, "net_spin_moment_mu_B": 0, "new_bonds_angstrom": {"Si89–F210": 1.66, "Si104–H209": 1.48}, "broken_bonds_angstrom": {"Si89–Si104": 3.08}}, {"eV_higher": 1.64, "net_spin_moment_mu_B": 0, "new_bonds_angstrom": {"Si89–Si96": 2.36, "Ge103–Si104": 2.48, "Si104–F210": 1.68, "O107–H209": 1.0}, "broken_bonds_angstrom": {"Si89–Si104": 3.63, "Si96–Ge103": 3.48}}]}}, "charges_tried_and_not_held_with_the_passivant": {"r²SCAN": {"+2": "a hole lay in the stack's own filled states, wholly or in part"}}, "run_times": ["r²SCAN relaxation in our DFT code, 16 runs (208 atoms): 37 to 334 s each on 16 vCPUs (AMD EPYC, Intel Xeon).", "search of the defect's forms with the learned potential PET-MAD, 4 runs (208 to 210 atoms): 191 to 482 s each on 16 vCPUs (AMD EPYC, Intel Xeon).", "r²SCAN single point with a search for lower states in our DFT code, 7 runs (208 atoms): 97 to 326 s each on 16 vCPUs (AMD EPYC, Intel Xeon).", "r²SCAN rough single points on the proposed forms in our DFT code, 9 runs (208 to 210 atoms): 31 to 88 s each on 16 vCPUs (AMD EPYC, AMD EPYC 9755, Intel Xeon, Intel Xeon 6975P-C).", "relaxations with a learned potential, and not DFT, 11 runs (208 to 210 atoms): 5 to 13 s each on one shared H100.", "HSE06 relaxation in our DFT code, 2 runs (208 atoms): 221 to 522 s each on 16 vCPUs (AMD EPYC, Intel Xeon).", "HSE06 single point with a search for lower states in our DFT code, 4 runs (208 to 210 atoms): 31 to 42 s each on one H100.", "HSE06 relaxation in our DFT code, 3 runs (208 atoms): 15 to 25 s each on one H200.", "HSE06 single point with a search for lower states in our DFT code, 3 runs (208 atoms): 27 to 33 s each on one H200.", "HISS single point with a search for lower states in our DFT code, 4 runs (208 atoms): 42 to 58 s each on one H200.", "TASK single point with a search for lower states in our DFT code, 4 runs (208 atoms): 90 to 202 s each on 16 vCPUs (AMD EPYC, Intel Xeon).", "r²SCAN relaxation in our DFT code, 24 runs (208 to 210 atoms): 11 to 24 s each on one H100.", "r²SCAN single point with a search for lower states in our DFT code, 7 runs (210 atoms): 12 to 24 s each on one H100.", "HSE06 relaxation in our DFT code, 4 runs (210 atoms): 16 to 27 s each on one H100.", "HISS single point with a search for lower states in our DFT code, 3 runs (210 atoms): 45 to 50 s each on one H100.", "TASK single point with a search for lower states in our DFT code, 3 runs (210 atoms): 13 to 20 s each on one H100.", "r²SCAN displacements of hydrogen in our DFT code (210 atoms): 267 s on 16 vCPUs (AMD EPYC 9755)."]}